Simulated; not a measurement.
{"material": "amorphous Dy₀.₉Ta₀.₁O₀.₉₇N₀.₄₂ on GaN", "family": "amorphous insulators on GaN and silicon carbide", "design": {"channel": "GaN", "host": "Dy", "guest": "Ta", "share": 0.1, "nitrogen": 0.3}, "what": "one cell of amorphous Dy₀.₉Ta₀.₁O₀.₉₇N₀.₄₂", "formula": "Dy37Ta4N17O40", "method": "Quenched from the melt with the learned potential PET-MAD, which also gave the vibrations, and relaxed with its cell in r²SCAN (our DFT code). The gap with vibrations is from one snapshot, so its difference from the gap at rest is noisy. A gap is at Γ. It passes over one filled level for every 20 anions, and up to as many empty ones that are spread over fewer than ten atoms. The optical permittivity is from r²SCAN in VASP.", "check_against_measurements": {"summary": "Barriers for holes were compared with 18 photoemission values from three groups, mostly of simple oxides on GaN. A change of insulator within one group's values was 0.63 eV off, against 1.03 eV for predicting no change, but among the metal oxides alone it was hardly better than predicting no change. Barriers for electrons failed the same check (1.6 eV off, no better than no change), and oxynitrides, the interface's own dipole and the other properties are unchecked.", "properties": {"barrier for holes": {"bar": "missed, with an error in a change of 0.63 eV, where 0.5 was allowed and predicting no change gives 1.03", "least_change_taken_as_resolved": "0.65 eV"}}, "failed": {"barrier for electrons": "an error in a change of 1.63 eV, against a bar of 0.50 and 1.60 for predicting no change"}}, "known_limit": "Against 12 measured cases on GaN and SiC, ten of this method's conduction edges were within about 0.8 eV, as often high as low. MgO's was about 3 eV too low, and that of an oxide of Al and Ti 1.5 eV too high. So a change in the barrier for electrons between insulators was no better than predicting none. Where our DFT code holds a lanthanide's 4f shell in the core, it uses pslibrary's PAW files with an added f projector. That projector was set by agreement with VASP, so a repeat in VASP isn't wholly independent.", "caveats": ["The learned potential treated Dy as Y. DFT has Dy with its 4f shell in the core, so the edges leave out any 4f levels.", "By our own rule, a cell is partly crystallised if its cations' strongest Bragg peak is over half a perfect crystal's. Glassy ones have 0.15 to 0.4 of it, and some lie between.", "The hybrid's gaps of these glasses can miss those of real films by about 2 eV either way. Silica's is 9.9 eV against a measured 8.9 (Afanas'ev and Stesmans, 2000), and MgO's barriers on GaN are 2.3 eV for holes and 0.1 for electrons, against a measured 1.2 and 2.8 (Supardan and colleagues, 2019)."], "quench_ps": 14.1, "partly_crystallised": false, "density_g_cm3": 7.879, "optical_permittivity_zz": 4.356, "gap_ev": {"r2scan": 2.656, "hse06": 3.429, "dielectric_dependent_pbe0": 3.997, "dielectric_dependent_pbe0_with_vibrations": 3.779}, "cations": {"Dy": {"anions_around": 5.568, "median_bond_angstrom": 2.282}, "Ta": {"anions_around": 4.5, "median_bond_angstrom": 1.928}}, "largest_force_left_ev_angstrom": 0.031, "structure_from_learned_potential": {"lattice_angstrom": [[11.718, 0.0, 0.0], [0.0, 11.718, 0.0], [0.0, 0.0, 11.718]], "sites_fractional": [["O", 0.3967, 0.828, 0.2585], ["Dy", 0.2179, 0.7751, 0.3285], ["Dy", 0.1027, 0.6873, 0.0821], ["N", 0.886, 0.3415, 0.9796], ["Dy", 0.774, 0.9879, 0.7945], ["Dy", 0.7461, 0.7096, 0.0724], ["O", 0.5856, 0.6049, 0.7019], ["O", 0.7679, 0.1685, 0.1502], ["Dy", 0.5369, 0.7797, 0.8126], ["O", 0.0145, 0.0138, 0.4378], ["O", 0.1155, 0.1719, 0.9854], ["O", 0.9984, 0.4933, 0.4224], ["N", 0.6573, 0.8635, 0.6998], ["N", 0.2162, 0.1276, 0.6786], ["Dy", 0.4062, 0.4954, 0.7129], ["Dy", 0.6675, 0.5205, 0.8431], ["O", 0.2727, 0.3858, 0.8083], ["O", 0.2943, 0.6778, 0.4711], ["O", 0.3355, 0.0468, 0.1347], ["Dy", 0.9537, 0.8544, 0.558], ["Ta", 0.408, 0.3145, 0.9559], ["Dy", 0.3935, 0.0117, 0.307], ["N", 0.8045, 0.2488, 0.4265], ["N", 0.8172, 0.8411, 0.9302], ["O", 0.2802, 0.9235, 0.4452], ["Ta", 0.9104, 0.7317, 0.8467], ["O", 0.9763, 0.0213, 0.1252], ["O", 0.1594, 0.6062, 0.2542], ["O", 0.5602, 0.8083, 0.4805], ["Dy", 0.9738, 0.3182, 0.3794], ["N", 0.0651, 0.7472, 0.8947], ["Dy", 0.9573, 0.1971, 0.0839], ["O", 0.4337, 0.8763, 0.9347], ["Dy", 0.4917, 0.049, 0.0128], ["N", 0.8418, 0.5916, 0.9161], ["O", 0.0979, 0.4957, 0.6312], ["O", 0.4237, 0.9663, 0.6704], ["Dy", 0.1292, 0.3547, 0.924], ["Dy", 0.4539, 0.764, 0.0933], ["O", 0.5994, 0.6844, 0.2044], ["Dy", 0.1885, 0.532, 0.4627], ["Dy", 0.3867, 0.8049, 0.5559], ["Dy", 0.0599, 0.0842, 0.8118], ["O", 0.5744, 0.0353, 0.3667], ["Dy", 0.6922, 0.3026, 0.0443], ["Dy", 0.1694, 0.3251, 0.654], ["O", 0.805, 0.4255, 0.682], ["Dy", 0.6333, 0.852, 0.2971], ["O", 0.6539, 0.07, 0.921], ["O", 0.3694, 0.7073, 0.7296], ["Dy", 0.7808, 0.9839, 0.0679], ["Dy", 0.5781, 0.217, 0.7583], ["O", 0.0408, 0.3084, 0.21], ["N", 0.4087, 0.17, 0.8592], ["N", 0.5788, 0.3569, 0.3619], ["N", 0.2179, 0.9737, 0.8684], ["Dy", 0.6915, 0.7106, 0.5845], ["Dy", 0.9268, 0.5402, 0.6035], ["O", 0.1273, 0.8567, 0.1808], ["Dy", 0.6192, 0.9832, 0.5617], ["N", 0.7199, 0.1346, 0.6634], ["O", 0.266, 0.4045, 0.3487], ["Dy", 0.9171, 0.6343, 0.3326], ["O", 0.3288, 0.1582, 0.41], ["Dy", 0.692, 0.378, 0.5294], ["O", 0.5869, 0.9283, 0.1256], ["Dy", 0.9676, 0.9148, 0.2798], ["Dy", 0.8519, 0.2767, 0.8017], ["Ta", 0.3247, 0.0537, 0.7705], ["Dy", 0.1838, 0.4303, 0.1894], ["Dy", 0.1734, 0.0052, 0.0636], ["Dy", 0.6463, 0.5194, 0.2858], ["N", 0.7546, 0.5677, 0.4436], ["O", 0.5954, 0.6694, 0.9534], ["N", 0.5088, 0.2532, 0.0625], ["Ta", 0.9067, 0.4947, 0.0345], ["Dy", 0.182, 0.0819, 0.4946], ["O", 0.5282, 0.3458, 0.628], ["N", 0.8832, 0.7153, 0.6771], ["Dy", 0.4045, 0.3244, 0.4414], ["N", 0.07, 0.4996, 0.0329], ["N", 0.0228, 0.7654, 0.4065], ["O", 0.0369, 0.2741, 0.7764], ["O", 0.7425, 0.4712, 0.1256], ["Dy", 0.668, 0.1926, 0.3114], ["O", 0.0601, 0.2342, 0.5166], ["O", 0.6806, 0.3286, 0.8609], ["O", 0.2844, 0.708, 0.0297], ["O", 0.2801, 0.3562, 0.0461], ["Dy", 0.2537, 0.7816, 0.8649], ["O", 0.9108, 0.6293, 0.1467], ["O", 0.3121, 0.4269, 0.5706], ["Dy", 0.8776, 0.1098, 0.5372], ["O", 0.8904, 0.1086, 0.8998], ["O", 0.95, 0.0006, 0.6852], ["N", 0.8014, 0.8489, 0.2103], ["O", 0.4881, 0.4372, 0.8805], ["O", 0.792, 0.9353, 0.4897]]}, "structure_after_r2scan": {"lattice_angstrom": [[11.664, -0.212, 0.185], [-0.212, 11.721, -0.209], [0.185, -0.209, 11.749]], "sites_fractional": [["O", 0.3805, 0.8162, 0.263], ["Dy", 0.2023, 0.7772, 0.3362], ["Dy", 0.1013, 0.6935, 0.0797], ["N", 0.8866, 0.3438, 0.9796], ["Dy", 0.7709, 0.9829, 0.7975], ["Dy", 0.7479, 0.7085, 0.0754], ["O", 0.5958, 0.6012, 0.7004], ["O", 0.7661, 0.1755, 0.1508], ["Dy", 0.5439, 0.7665, 0.8158], ["O", 0.012, 0.015, 0.433], ["O", 0.1157, 0.1742, 0.9837], ["O", 0.0044, 0.4848, 0.4392], ["N", 0.6557, 0.8586, 0.6993], ["N", 0.2181, 0.1267, 0.675], ["Dy", 0.4151, 0.4919, 0.7092], ["Dy", 0.6786, 0.5158, 0.8364], ["O", 0.2778, 0.3848, 0.8043], ["O", 0.2754, 0.6839, 0.4763], ["O", 0.3223, 0.0419, 0.1332], ["Dy", 0.9485, 0.858, 0.5572], ["Ta", 0.4086, 0.3153, 0.9503], ["Dy", 0.3953, 0.0036, 0.296], ["N", 0.806, 0.2452, 0.4318], ["N", 0.8184, 0.84, 0.9301], ["O", 0.278, 0.9227, 0.4494], ["Ta", 0.9168, 0.7362, 0.8493], ["O", 0.9737, 0.0284, 0.131], ["O", 0.1376, 0.6059, 0.2617], ["O", 0.5611, 0.7974, 0.4802], ["Dy", 0.9795, 0.3109, 0.3842], ["N", 0.0694, 0.7619, 0.9028], ["Dy", 0.9565, 0.203, 0.0838], ["O", 0.4351, 0.8673, 0.9366], ["Dy", 0.4819, 0.0472, 0.0112], ["N", 0.8521, 0.5916, 0.9138], ["O", 0.1047, 0.494, 0.6429], ["O", 0.4286, 0.9726, 0.6585], ["Dy", 0.1319, 0.3577, 0.9234], ["Dy", 0.4495, 0.7644, 0.0972], ["O", 0.5937, 0.687, 0.2029], ["Dy", 0.1952, 0.5239, 0.471], ["Dy", 0.3866, 0.8051, 0.5543], ["Dy", 0.0627, 0.0837, 0.8132], ["O", 0.5706, 0.0344, 0.3821], ["Dy", 0.69, 0.3058, 0.0506], ["Dy", 0.1733, 0.3214, 0.6543], ["O", 0.8059, 0.4232, 0.685], ["Dy", 0.6234, 0.8554, 0.2998], ["O", 0.6549, 0.0465, 0.9373], ["O", 0.3767, 0.705, 0.7257], ["Dy", 0.7835, 0.9918, 0.065], ["Dy", 0.5781, 0.2304, 0.7488], ["O", 0.0406, 0.3175, 0.2108], ["N", 0.412, 0.1713, 0.8514], ["N", 0.5868, 0.354, 0.3541], ["N", 0.2243, 0.9757, 0.8632], ["Dy", 0.6946, 0.7104, 0.5795], ["Dy", 0.9359, 0.54, 0.6159], ["O", 0.1193, 0.8593, 0.1846], ["Dy", 0.6171, 0.9812, 0.5689], ["N", 0.7196, 0.1279, 0.673], ["O", 0.2789, 0.4161, 0.3377], ["Dy", 0.9361, 0.6139, 0.3317], ["O", 0.3252, 0.1575, 0.3947], ["Dy", 0.6982, 0.3879, 0.5204], ["O", 0.5462, 0.9445, 0.1525], ["Dy", 0.9554, 0.9112, 0.2786], ["Dy", 0.8537, 0.2697, 0.804], ["Ta", 0.3269, 0.0561, 0.7611], ["Dy", 0.1842, 0.4381, 0.187], ["Dy", 0.1622, 0.0035, 0.0613], ["Dy", 0.645, 0.5244, 0.2857], ["N", 0.7564, 0.5635, 0.4372], ["O", 0.6038, 0.6628, 0.9521], ["N", 0.5037, 0.2557, 0.0547], ["Ta", 0.9079, 0.4988, 0.0329], ["Dy", 0.1833, 0.0801, 0.4897], ["O", 0.5361, 0.354, 0.6245], ["N", 0.8896, 0.7184, 0.6811], ["Dy", 0.4042, 0.3236, 0.4232], ["N", 0.0716, 0.5035, 0.033], ["N", 0.0066, 0.7686, 0.4013], ["O", 0.0397, 0.2698, 0.778], ["O", 0.7438, 0.478, 0.1266], ["Dy", 0.6709, 0.1864, 0.3164], ["O", 0.0647, 0.2342, 0.5169], ["O", 0.6842, 0.3247, 0.8659], ["O", 0.2832, 0.704, 0.0275], ["O", 0.2804, 0.3642, 0.0409], ["Dy", 0.2633, 0.7833, 0.8655], ["O", 0.9105, 0.6379, 0.1485], ["O", 0.3188, 0.4217, 0.5641], ["Dy", 0.8764, 0.1084, 0.54], ["O", 0.8895, 0.1083, 0.9062], ["O", 0.9486, 0.0073, 0.6844], ["N", 0.7846, 0.8627, 0.2002], ["O", 0.4956, 0.4309, 0.869], ["O", 0.7913, 0.9323, 0.4914]]}, "run_times": ["r²SCAN and HSE06 on the channel's crystal in our DFT code (4 atoms): 11 s on 16 vCPUs (Intel Xeon).", "melt, quench and vibrations of the glass with PET-MAD, 6 runs (98 atoms): 1,580 to 2,292 s each on 4 vCPUs (AMD EPYC).", "r²SCAN relaxation of the glass in our DFT code, 6 runs (98 atoms): 202 to 659 s each on 16 vCPUs (AMD EPYC, Intel Xeon).", "levels of the glass in our DFT code, once with HSE06 and twice with dielectric-dependent PBE0, 6 runs (98 atoms): 335 to 746 s each on 16 vCPUs (AMD EPYC, Intel Xeon).", "melt and quench of the insulator on the channel with PET-MAD, 10 runs (283 atoms): 900 to 1,745 s each on 16 vCPUs (AMD EPYC, Intel Xeon).", "r²SCAN relaxation of the stack in our DFT code, 10 runs (373 atoms): 430 to 2,087 s each on 16 vCPUs (AMD EPYC, Intel Xeon)."]}